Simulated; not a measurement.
{"formula": "Fr3VCl6·4H2O", "space_group": "Immm", "property": "Bader charges", "method": {"name": "r²SCAN+U (U = 1 eV on V), with Bader's analysis of the density", "program": "our DFT code", "known_error": "In our tests on over 100 crystals, our DFT code's and VASP's mean charges of an element differed by 0.01 e in the median, and by about 0.3 e at most, in perchlorates, where our DFT code's match a calculation with all the electrons."}, "notes": ["Sites are numbered by element in the order of the structure's list, and are given only where an element's atoms differ by 0.05 e or more.", "A Bader charge is not an oxidation state: in a salt it's usually smaller, and in an alloy it also counts how the atoms share the space.", "Our own script averages the atoms' charges, and gives any maximum of the density on a bond between two like atoms of a non-metal or metalloid to those atoms.", "The values leave out spin–orbit coupling.", "The remaining notes are on the crystal's structure and ground state.", "Nearly all the compounds of Fr from which the hull is built are copies of like elements' compounds, so a missing competing phase is likelier than usual.", "In our tests on five chlorides and bromides, the gap in r²SCAN with a U was up to 1.5 eV too narrow.", "r²SCAN+U can choose the wrong magnetic order, or give one to a crystal that really has none."], "caution": "The crystal's structure or ground state is in some doubt; see the notes after the results.", "structure": {"cell": {"a": 6.093, "b": 8.5, "c": 18.152}, "sites": [["Fr", "2a", 0, 0, 0], ["Fr", "4j", 0.5, 0, 0.1861], ["V", "2c", 0.5, 0.5, 0], ["O", "8m", 0.2296, 0, 0.4217], ["H", "16o", 0.2001, 0.4061, 0.1003], ["Cl", "4h", 0, 0.2802, 0.5], ["Cl", "8l", 0, 0.2488, 0.1554]], "relaxed_in": "r²SCAN+U (U = 1 eV on V)", "starting_structure": "a guess, made by putting other elements into another crystal's structure, with its cell estimated from like compounds, by learned potentials and a fit to DFT's volumes"}, "values": {"mean_charges_e": {"Fr": 0.89, "V": 1.99, "O": -1.26, "H": 0.63, "Cl": -0.78}, "charges_of_unlike_sites_e": {"Cl1": -0.74, "Cl2": -0.8}, "mean_basin_volumes_Å3": {"Fr": 43.4, "V": 8.4, "O": 17.2, "H": 1.9, "Cl": 35.6}}, "ground_state": {"method": "r²SCAN+U", "program": "our DFT code", "energy_above_hull_meV_per_atom": 0, "magnetic_order": "ferromagnetic", "kind_of_order_is_decided_in_this_method": false}, "notes_on_the_results": {"notes": ["The basins leave out 7% of the cell, where the density is under 0.001 electrons per bohr³.", "The remaining notes are on the crystal's structure and ground state.", "The magnetic order is undecided, since the lowest states are too close to rank with confidence."]}, "run_times": {"this_property": ["Our DFT code, r²SCAN+U single point with Bader charges (22 atoms, 72 k-points, spin-polarised): 45 s on 16 vCPUs (Intel Xeon)."]}}